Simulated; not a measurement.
{"title": "Selective deposition: the packing of a layer of NMe₃ [trimethylamine] on bare Mo(110)", "series": [{"series": "Selective deposition: a layer of NMe₃ [trimethylamine] on each surface", "what_changes": "the surface"}, {"series": "Selective deposition: a layer of each inhibitor on bare Mo(110)", "what_changes": "the inhibitor"}], "layer": "a layer of C₃H₈N from NMe₃, held by N–Mo and C–Mo bonds", "equation": "NMe₃ → C₃H₈N* + ½ H₂", "notation": "A star marks what is bound to the surface.", "method": {"slab": "The slab was cut from the bulk crystal, with 4 atomic layers. The lowest 2 are held at the bulk's places. Its pattern was then repeated in a wider cell. For this record DFT relaxed all but the 44 held atoms of the slab's 88 (Mo₈₈), in a periodic cell of 12.96 by 13.34 Å at 117° (1.54 nm²) that is 22.5 Å high.", "dft": "Plane-wave PAW DFT, with a cutoff of 510 eV (around which the plane waves fade out), a 2×2 mesh of k-points shifted from Γ by 0.5 and 0.5 of a step, Gaussian smearing of 0.2 eV and a dipole correction. Each gas is one molecule in a box, at the same cutoff. Structures were converged on r²SCAN+rVV10's own forces, nearly always to 0.04 eV/Å, and to 0.1 unless a doubt says otherwise, by our optimiser, in which a learned potential only chooses the next point. Each energy is then a single point with a search for lower electronic states, magnetic ones included. The values in optB88-vdW, rev-vdW-DF2 and RPBE are such single points on r²SCAN+rVV10's structures, and not those methods' own minima or saddles. RPBE has no dispersion term, so can put a state that dispersion binds, as it does a large adsorbed molecule, far too high.", "form": "Its form is the product of a first reaction on the clean face: scission of one of its C–H bonds. Our rule on r²SCAN+rVV10's rates picked it as the likeliest to last, of the forms that were calculated. The hydrogen that it leaves on the face is taken to go as H₂, with no barrier calculated. The fragment may well go on to lose more, which this layer leaves out.", "search": "Molecules were added one at a time, from 597 starts in all, which the potential PET-MAD (PET-MAD-S 1.6, learned from r²SCAN without spin), with D3(BJ) added, relaxed and ranked. The molecules could change their sites, and evenly spaced starts were tried too. The best were also annealed from 450 K with a second learned potential. At each listed coverage DFT took a few steps from the best few of each search, and relaxed the lowest. A lower packing may exist."}, "known_errors": ["This method's transition states missed our check against measurements: r²SCAN+rVV10 put 18 of 19, mostly of small molecules on silicon and metals, lower against the gas than experiments do, and was off by 0.38 eV on average (76% of their mean size, or 3.7 decades in a rate at 250 °C), and rev-vdW-DF2 by 0.30 eV (59%). A second check judged r²SCAN+rVV10's mean errors by pass marks that we fixed beforehand. Its measurements are mostly of small molecules, and its desorptions mostly of weakly bound ones, near 200 K. The 55 free-energy barriers to desorption from metals were 22% off, mostly too high, which passes, but is no better than guessing one value for all (rev-vdW-DF2 was 30% off, mostly too low, and misses). Without Au and Ag r²SCAN+rVV10's error is 32%, which would miss. The 31 on bare oxides and graphite were 18% off, which passes (rev-vdW-DF2 was 29% off, and misses). The 20 prefactors of desorption were 1.5 decades off, mostly too high, which only just passes, but is no better than guessing one value for all. The 16 free-energy barriers to a first reaction on metals were 26% off, mostly too low, which misses (rev-vdW-DF2 was 26% off, mostly too low, and misses). The 14 free-energy barriers to a layer's decomposition on metals were 51% off, mostly too high, which misses, and is no better than guessing one value for all (rev-vdW-DF2 was 50% off, and misses). The worst was four times too high, in a perfect layer that left its fragments no free site, and 3 more layers gave no value. The 10 chances that a precursor reacts at a collision were 4.2 decades off, too high in 8, which misses, and is no better than guessing one value for all (rev-vdW-DF2 was 4.0 decades off, too high in 8, and misses). About half of those references are our estimates from the dose that saturates a face, whereas the calculation is for its best site. The 12 chances that H₂ or CH₄ reacts at a collision with a metal were 1.6 decades off, too high in 12, which passes (rev-vdW-DF2 was 1.0 decades off, too high in 10, and passes). The 43 full layers' densities were 27% off, which misses. On metals the outcome was right for 42 of 43 molecules that react on heating, and 18 of 27 that leave whole, which misses. Another 5 of its slowest cases hadn't ended. No rate was checked for a precursor of Mo, Ru or Hf, on a native oxide, or for any precursor on a layer.", "Of 30 random early layers that were searched again, twice as hard and from another seed, 28 (nine on conductors) were compared in r²SCAN+rVV10, as the other two had since been given another form. The full layer's count changed in 10 (36%), by one molecule in seven and by two in three, so its density is rough. At the same coverage the mean energy of adding moved by 0.05 eV on average (4% of its mean size), either way. The first molecule's moved by over 0.1 eV in five, and by 0.69 eV (32%) at most.", "Every molecule takes one form, that of the first on the clean face, and counts only if it lies about as close to the face as that. Later reactions, such as further bonds to the face or cross-links, are left out, as are the barriers to adding each molecule. The cell holds a whole number of molecules, so the density comes in steps of 0.65 per nm². A real layer has disorder and gaps that so small a cell can't show.", "Energies are electronic ones, extrapolated to no smearing, with no zero-point, thermal or entropy terms and no spin–orbit coupling. They hold for this slab and coverage, and the slab's size wasn't varied for this case.", "These are calculated steps on ideal slabs, and no forecast of whether or where a film grows, even where the methods agree. A rule that we built on such steps called 22 of 50 published cases of selective deposition rightly (44%), where always saying “no selectivity” gets 25."], "doubts": ["Some of these results are doubtful; see the notes after them."], "coverages": {"about": "An energy of adding is the equation's, for each molecule that was added since the row before, and is negative where that is favourable. Heights are those of each molecule's top atom above the clean face's four highest heavy atoms. The hidden share and the widest opening (a circle's diameter) are of the molecules' van der Waals spheres, seen from straight above. The spacing is the mean distance to the nearest molecule's foot. Charges are Bader's, for each molecule's largest fragment. All but the energies are r²SCAN+rVV10's.", "in_order": [{"molecules": 0, "per_nm2": 0.0, "dipole_e_Å": 0.1, "work_function_eV": 4.76}, {"molecules": 1, "per_nm2": 0.7, "energy_of_adding_eV": {"r²SCAN+rVV10": -1.44, "rev-vdW-DF2": -1.29, "optB88-vdW": -1.25, "RPBE": -0.09}, "bonds_to_the_face": {"C–Mo": {"for_each_molecule": 3.0, "mean_Å": 2.43}, "N–Mo": {"for_each_molecule": 1.0, "mean_Å": 2.23}}, "heights_Å": [4.1], "spacing_Å": 13.0, "hidden_share": 0.18, "widest_opening_Å": 9.2, "charge_e": -0.47, "dipole_e_Å": 0.72, "work_function_eV": 4.03}, {"molecules": 2, "per_nm2": 1.3, "bonds_to_the_face": {"C–Mo": {"for_each_molecule": 3.0, "mean_Å": 2.42}, "N–Mo": {"for_each_molecule": 1.0, "mean_Å": 2.24}}, "heights_Å": [4.1, 4.1], "spacing_Å": 6.1, "hidden_share": 0.36, "widest_opening_Å": 7.5, "charge_e": -0.5, "dipole_e_Å": 1.23, "work_function_eV": 3.43}, {"molecules": 3, "per_nm2": 2.0, "bonds_to_the_face": {"C–Mo": {"for_each_molecule": 3.0, "mean_Å": 2.43}, "N–Mo": {"for_each_molecule": 1.0, "mean_Å": 2.25}}, "heights_Å": [4.1, 4.1, 4.2], "spacing_Å": 5.8, "hidden_share": 0.54, "widest_opening_Å": 5.6, "charge_e": -0.53, "dipole_e_Å": 1.63, "work_function_eV": 2.96}, {"molecules": 4, "per_nm2": 2.6, "bonds_to_the_face": {"C–Mo": {"for_each_molecule": 2.8, "mean_Å": 2.4}, "N–Mo": {"for_each_molecule": 1.0, "mean_Å": 2.27}}, "heights_Å": [4.1, 4.2, 4.2, 4.2], "spacing_Å": 5.5, "hidden_share": 0.71, "widest_opening_Å": 2.3, "charge_e": -0.56, "dipole_e_Å": 1.94, "work_function_eV": 2.58}, {"molecules": 5, "per_nm2": 3.3, "is": "the full layer", "bonds_to_the_face": {"C–Mo": {"for_each_molecule": 2.8, "mean_Å": 2.38}, "N–Mo": {"for_each_molecule": 1.0, "mean_Å": 2.33}}, "heights_Å": [4.0, 4.1, 4.2, 4.2, 4.2], "spacing_Å": 4.7, "hidden_share": 0.81, "widest_opening_Å": 2.5, "charge_e": -0.58, "dipole_e_Å": 2.15, "work_function_eV": 2.33}, {"molecules": 6, "per_nm2": 3.9, "is": "one more than the full layer", "bonds_to_the_face": {"C–Mo": {"for_each_molecule": 2.8, "mean_Å": 2.38}, "N–Mo": {"for_each_molecule": 0.8, "mean_Å": 2.35}}, "heights_Å": [4.1, 4.2, 4.2, 4.2, 4.3, 4.4], "spacing_Å": 4.4, "hidden_share": 0.91, "widest_opening_Å": 1.7, "charge_e": -0.58, "dipole_e_Å": 2.27, "work_function_eV": 2.18}]}, "full_layer": {"criterion": "By our own criterion the layer is full once further molecules would each gain over 1.1 eV less than the first, on average. That is, roughly and within bounds of our own, how much more weakly a molecule could bind and still be taken up and stay at 200 °C.", "molecules": 5, "per_nm2": 3.3, "count_by_each_method_among_the_listed_coverages": {"r²SCAN+rVV10": 5, "rev-vdW-DF2": 5, "optB88-vdW": 5, "RPBE": 5}}, "values": [{"quantity": "the energy of adding the first molecule", "eV": {"r²SCAN+rVV10": -1.44, "rev-vdW-DF2": -1.29, "optB88-vdW": -1.25, "RPBE": -0.09}, "agreement": "The slab's 3 methods with dispersion agree on the sign, and span 0.19 eV, or 13% of r²SCAN+rVV10's value. RPBE, without dispersion, has the same sign as r²SCAN+rVV10."}, {"quantity": "the mean energy of adding a molecule, up to the full layer", "eV": {"r²SCAN+rVV10": -1.06, "rev-vdW-DF2": -0.93, "optB88-vdW": -0.91, "RPBE": 0.35}, "agreement": "The slab's 3 methods with dispersion agree on the sign, and span 0.15 eV, or 14% of r²SCAN+rVV10's value. RPBE, without dispersion, has the opposite sign to r²SCAN+rVV10."}], "notes": ["On a 3×3 mesh of k-points, r²SCAN+rVV10 moves the first molecule's energy by -0.01 eV (1%).", "On a 3×3 mesh of k-points, r²SCAN+rVV10 moves the full layer's mean energy by +0.00 eV (0%).", "optB88-vdW's values are less sure, since the program warned of the cell with 1 molecule, the cell with 2 molecules, the cell with 3 molecules, the cell with 4 molecules, the cell with 5 molecules, the cell with 6 molecules and the layer with a hole (density in vacuum).", "rev-vdW-DF2's values are less sure, since the program warned of the cell with 1 molecule, the cell with 2 molecules, the cell with 3 molecules, the cell with 4 molecules, the cell with 5 molecules, the cell with 6 molecules and the layer with a hole (density in vacuum).", "RPBE's values are less sure, since the program warned of the cell with 1 molecule, the cell with 2 molecules, the cell with 3 molecules, the cell with 4 molecules, the cell with 5 molecules, the cell with 6 molecules and the layer with a hole (density in vacuum)."], "structure": {"about": "The full layer as r²SCAN+rVV10 relaxed it, in Å, without the hydrogens on carbon. The vacuum lies along +z.", "cell_in_the_plane": [[12.96, 0.0], [-6.1, 11.86]], "molecules": ["C 6.77 4.93 14.37; N 5.86 3.96 15.02; C 6.57 2.98 15.84; C 4.83 4.61 15.84", "C 6.12 10.76 14.48; N 4.70 11.07 14.88; C 4.10 9.99 15.68; C 4.63 12.31 15.65", "C -0.01 11.40 14.38; N -0.88 10.44 15.09; C -0.12 9.49 15.90; C -1.87 11.12 15.93", "C 1.47 3.84 14.37; N 0.55 2.91 15.06; C 1.25 1.92 15.88; C -0.43 3.63 15.88", "C 9.90 8.13 14.37; N 9.05 7.16 15.09; C 9.84 6.19 15.83; C 8.10 7.81 15.99"], "atoms_of_the_face_that_they_are_bonded_to": "Mo 6.12 6.48 12.61; Mo 4.14 11.30 12.69; Mo 1.55 10.82 12.61; Mo 0.80 5.38 12.61; Mo 5.70 3.76 12.73; Mo 5.37 1.07 12.59; Mo -1.08 10.29 12.73; Mo -1.49 7.56 12.60; Mo 3.03 3.25 12.60; Mo -3.75 9.70 12.59; Mo 8.82 7.06 12.73; Mo 8.38 4.35 12.60; Mo 0.35 2.69 12.76; Mo 0.03 -0.03 12.63; Mo 6.42 9.17 12.61"}, "notes_on_the_results": {"doubts": ["The program warned of the cell with 3 molecules (density in vacuum).", "The program warned of the cell with 4 molecules (density in vacuum).", "The program warned of the cell with 5 molecules (density in vacuum).", "The program warned of the cell with 6 molecules (density in vacuum).", "The program warned of the layer with a hole (density in vacuum)."]}, "run_times": ["search for a layer's packing with the learned potential PET-MAD and D3(BJ), 8 runs (100 to 184 atoms): 170 to 657 s each on 32 vCPUs (AMD EPYC).", "r²SCAN+rVV10 relaxation, with the learned potential PET-MAD choosing the steps, 3 runs (88 to 136 atoms): 86 to 214 s each on 16 vCPUs (AMD EPYC, Intel Xeon).", "r²SCAN+rVV10 single point, with a search for lower electronic states, 13 runs (88 to 172 atoms): 710 to 2,955 s each on 16 vCPUs (AMD EPYC, Intel Xeon).", "anneals by molecular dynamics, and relaxations with a learned potential, and not DFT, 7 runs (100 to 172 atoms): 37 to 145 s each on one shared H100.", "r²SCAN+rVV10 start of a relaxation, with the learned potential PET-MAD choosing the steps, 34 runs (100 to 172 atoms): 128 to 944 s each on 16 vCPUs (AMD EPYC, Intel Xeon).", "r²SCAN+rVV10 relaxation of a molecule in the DFT code, with the learned potential PET-MAD choosing the steps, 2 runs (2 to 13 atoms): 13 to 52 s each on 8 vCPUs (AMD EPYC, Intel Xeon).", "r²SCAN+rVV10 single point of a molecule in the DFT code, with a search for lower electronic states, 2 runs (2 to 13 atoms): 14 to 59 s each on 8 vCPUs (AMD EPYC, Intel Xeon).", "search for a layer's weakest molecule with the learned potential PET-MAD and D3(BJ) (148 atoms): 36 s on 16 vCPUs (Intel Xeon).", "rev-vdW-DF2 single point, with a search for lower electronic states, 8 runs (88 to 160 atoms): 428 to 1,775 s each on 16 vCPUs (AMD EPYC, Intel Xeon).", "optB88-vdW single point, with a search for lower electronic states, 8 runs (88 to 160 atoms): 430 to 1,729 s each on 16 vCPUs (AMD EPYC, Intel Xeon).", "RPBE single point, with a search for lower electronic states, 8 runs (88 to 160 atoms): 428 to 1,026 s each on 16 vCPUs (AMD EPYC, Intel Xeon).", "rev-vdW-DF2 single point of a molecule in the DFT code, with a search for lower electronic states, 2 runs (2 to 13 atoms): 14 s each on 8 vCPUs (AMD EPYC).", "optB88-vdW single point of a molecule in the DFT code, with a search for lower electronic states, 2 runs (2 to 13 atoms): 14 s each on 8 vCPUs (AMD EPYC).", "RPBE single point of a molecule in the DFT code, with a search for lower electronic states, 2 runs (2 to 13 atoms): 7 to 8 s each on 8 vCPUs (AMD EPYC)."]}